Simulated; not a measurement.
{"formula": "KSbO2", "space_group": "C2/c", "property": "Bader charges", "method": {"name": "r²SCAN, with Bader's analysis of the density", "program": "our DFT code", "known_error": "In our tests on over 100 crystals, our DFT code's and VASP's mean charges of an element differed by 0.01 e in the median, and by about 0.3 e at most, in perchlorates, where our DFT code's match a calculation with all the electrons."}, "notes": ["A Bader charge is not an oxidation state: in a salt it's usually smaller, and in an alloy it also counts how the atoms share the space.", "Our own script averages the atoms' charges, and gives any maximum of the density on a bond between two like atoms of a non-metal or metalloid to those atoms.", "The values leave out spin–orbit coupling.", "The remaining notes are on the crystal's structure and ground state.", "The gap in r²SCAN is typically 20 to 30% too narrow, by our tests."], "caution": "The crystal's structure or ground state is in some doubt; see the notes after the results.", "structure": {"cell": {"a": 7.879, "b": 8.325, "c": 5.598, "beta": 124.81}, "sites": [["K", "4e", 0, 0.1345, 0.25], ["Sb", "4e", 0, 0.5978, 0.25], ["O", "8f", 0.1811, 0.4488, 0.219]], "relaxed_in": "r²SCAN", "starting_structure": "a calculated one from the Materials Project"}, "values": {"mean_charges_e": {"K": 0.85, "Sb": 1.81, "O": -1.33}, "mean_basin_volumes_Å3": {"K": 19.8, "Sb": 22.9, "O": 16.3}}, "ground_state": {"method": "r²SCAN", "program": "our DFT code", "energy_above_hull_meV_per_atom": 0, "magnetic_order": "none"}, "notes_on_the_results": {"notes": ["The remaining notes are on the crystal's structure and ground state.", "Learned potentials relaxed some other structures of this formula and put them higher, and DFT didn't calculate them, so one may still be lower."]}, "run_times": {"this_property": ["Our DFT code, r²SCAN single point with Bader charges (8 atoms, 252 k-points): 12 s on 4 vCPUs (AMD EPYC)."]}}